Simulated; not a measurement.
{"formula": "YFe4In", "space_group": "F-43m", "property": "magnetic ground state among collinear orders", "method": {"name": "r²SCAN", "program": "dft", "known_error": "On metals of V to Ni other than oxides and halides in our tests, it told rightly whether a magnet has a net moment or is an antiferromagnet in 82 of 96, made strong magnets' net moments 14% too large on average, and gave moments to 13 of 22 that have no magnetic order. Its competing phases and elements may have used any of our builds. Put on one zero, their energies agreed within 0.13 meV per atom in nine of ten, but about one magnetic run in fifty ended in another state."}, "notes": ["The moments are spins alone, and a site's is that within a sphere whose radius is about 0.4 of its atom's shortest bond.", "Moments that are too large can reverse the polarisation's sign, as they do in iron.", "r²SCAN puts the magnetic metals Cr, Fe and Co too low in energy beside many of their compounds, so one that has been made can seem unstable, most of all where that element is among its competing phases.", "In our tests r²SCAN made most magnetic metals' net moments too large, a few by over half. A weak moment can be several times too large, and even a large one may not be real."], "caution": "Some of these results are doubtful; see the notes after them.", "structure": {"cell": {"a": 7.255}, "sites": [["Y", "4a", 0, 0, 0], ["Fe", "16e", 0.6251, 0.6251, 0.6251], ["In", "4c", 0.25, 0.25, 0.25]], "relaxed_in": "r²SCAN", "starting_structure": "a calculated one from the Alexandria database"}, "values": {"magnetic_order": "ferromagnetic", "kind_of_order_is_decided_in_this_method": true, "net_moment_μB_per_formula_unit": 9.94, "magnetisation_T": 1.21, "site_moments_μB": {"Y": -0.32, "Fe": 2.78, "In": -0.1}, "spin_polarisation_at_fermi_level_percent": -17, "list_of_orders": [{"order": "parallel spins", "energy_meV_per_magnetic_atom": 0}, {"order": "spins opposed in 1/4 of the Fe–Fe pairs at 2.57 Å and half at 4.44 Å", "energy_meV_per_magnetic_atom": 55}, {"order": "spins opposed in 1/3 of the Fe–Fe pairs at 2.57 Å and 2/3 at 4.44 Å", "energy_meV_per_magnetic_atom": 81}, {"order": "spins opposed in 2/3 of the Fe–Fe pairs at 2.57 Å and 1/3 at 4.44 Å", "energy_meV_per_magnetic_atom": 294}]}, "ground_state": {"method": "r²SCAN", "program": "dft", "energy_above_hull_meV_per_atom": 180}, "notes_on_the_results": {"notes": ["By their coarse meshes of k-points, the list's energies can be several meV off.", "The polarisation is averaged over about 0.1 eV, and is negative since it favours the minority spin.", "The opposed moments on Y are too small to count in the order's name, and over 0.5 μB they would make it ferrimagnetic.", "This is the lowest state found from nine collinear starts. The list's distances and energies, per Fe, are from rougher runs with fewer k-points, on the structure relaxed from parallel spins. With the two compared states relaxed and with the full k-points, the best other state lies 40 meV per Fe higher. The list leaves out further states, from +97 up."]}}